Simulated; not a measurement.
{"formula": "AlSb", "space_group": "F-43m", "property": "sound speeds, the Debye temperature, and rough estimates of the thermal conductivity", "method": {"name": "Christoffel's equation for sound, starting from the crystal as relaxed in revPBE", "program": "dft", "run_in": "revPBE", "by_quantity": ["Debye temperature, longitudinal speed of sound, transverse speed of sound: revPBE, from the elastic constants"], "in_general": "The elastic constants, from strained cells in the ground state's own method, give the speeds and the Debye temperature. Cahill's model gives the conductivity of a glass, and Slack's formula a rough one for the crystal, with no scattering calculated and the anharmonicity guessed from Poisson's ratio. In our test on 51 measured crystals, with r²SCAN's elastic constants, Slack's was typically off by a factor of 2.6, either way. The ground state's own program gives the stresses. Our own scripts fit the elastic constants to them, and apply the published formulas."}, "values": {"longitudinal_sound_speed_of_a_polycrystal_in_km/s": 4.61, "shear_sound_speed_of_a_polycrystal_in_km/s": 2.68, "Debye_mean_of_the_sound_speeds_in_km/s": 2.96, "highest_sound_speed_in_any_direction_in_km/s": 4.87, "lowest_sound_speed_in_any_direction_in_km/s": 2.27, "acoustic_impedance_of_a_polycrystal_in_MRayl": 18.5, "Debye_temperature_from_the_elastic_constants_in_K": 281, "least_lattice_thermal_conductivity_at_300_K_by_Cahill's_model_in_W/(m_K)": 0.54, "lattice_thermal_conductivity_at_300_K_by_Slack's_formula_in_W/(m_K)": 16.1}, "structure": {"cell": {"a": 6.263}, "sites": [["Al", "4a", 0, 0, 0], ["Sb", "4c", 0.25, 0.25, 0.25]], "relaxed_in": "revPBE", "starting_structure": "a measured one from the Crystallography Open Database"}, "notes_on_the_results": {"notes": ["Sound, from the elastic constants by the DFT code's revPBE: in a polycrystal 4.61 km/s lengthwise and 2.68 in shear, from a bulk modulus of 47.0 GPa, a shear modulus of 28.9 GPa and a density of 4.02 g/cm³. Its acoustic impedance is 18.5 MRayl.", "The three waves' speeds in km/s are 4.30, 3.00 and 3.00 along a. Over all directions they range from 2.27 to 4.87.", "Debye temperature: 281 K, from a mean speed of 2.96 km/s, which is over the single crystal's directions and weights the slowest waves most.", "Cahill's model gives 0.54 W/(m K) at 300 K for the conductivity that its lattice would have as a glass, which is roughly the least that it could have.", "Slack's formula gives 16 W/(m K) at 300 K, for 2 atoms in the primitive cell and a Grüneisen parameter of 1.47, which is only guessed from Poisson's ratio, 0.24. No scattering of phonons was calculated."]}, "run_times": {"this_calculation": ["revPBE relaxation in a fixed cell for the elastic constants, 2 runs (2 atoms, 7×7×7 k-mesh, 3 steps): 4 s each on 4 vCPUs (Intel Xeon)."]}}